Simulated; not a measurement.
{"formula": "La2YIn3", "space_group": "P4/mmm", "property": "electric field gradients and quadrupole couplings", "method": {"name": "r²SCAN", "program": "dft", "known_error": "In our tests on 74 crystals, 83 quadrupole couplings of various elements lay typically 10% from the measured ones, and within 25% four times in five, though small ones can be far off."}, "notes": ["The gradients are for atoms at rest. Vzz is the tensor's principal value of largest size. A coupling is the size of eQVzz/h, for the isotope's tabulated quadrupole moment Q (Stone, IAEA, INDC(NDS)-0833, 2021). A site's number counts its element's sites in the structure's order.", "Spin–orbit coupling is left out, which can move the gradients at and beside In. In our tests it moved some heavy elements' by next to nothing, and Bi's in Bi₂Se₃ by over half."], "caution": "Some of these results are doubtful; see the notes after them.", "values": {"sites": {"La": {"Vzz_1e21_V_per_m2": -2.7, "asymmetry": 0.0, "isotope": "139La", "quadrupole_coupling_size_MHz": 13.4, "highest_NQR_line_MHz": 2.88}, "Y": {"Vzz_1e21_V_per_m2": 1.72, "asymmetry": 0.0}, "In1": {"Vzz_1e21_V_per_m2": -2.78, "asymmetry": 0.0, "Vzz_axis": "along c", "isotope": "115In", "quadrupole_coupling_size_MHz": 51.8, "highest_NQR_line_MHz": 8.64}, "In2": {"Vzz_1e21_V_per_m2": 0.39, "asymmetry": 0.0, "Vzz_axis": "along c (towards a neighbouring In)", "isotope": "115In", "quadrupole_coupling_size_MHz": 7.33, "highest_NQR_line_MHz": 1.22}}}, "structure": {"cell": {"a": 3.871, "c": 11.782}, "sites": [["La", "2g", 0, 0, 0.326], ["Y", "1a", 0, 0, 0], ["In", "1d", 0.5, 0.5, 0.5], ["In", "2h", 0.5, 0.5, 0.1484]], "relaxed_in": "r²SCAN", "starting_structure": "a calculated one from the Alexandria database"}, "ground_state": {"method": "r²SCAN", "program": "dft", "energy_above_hull_meV_per_atom": 18, "magnetic_order": "none"}, "notes_on_the_results": {"notes": ["By Löwdin's projections, In1's p orbital along the axis of Vzz holds 0.75 electrons, and the two across it 0.71 each on average; In2's p orbital along the axis of Vzz holds 0.74 electrons, and the two across it 0.76 each on average. These counts move charge from anions to cations, so they compare only between sites with like neighbours, and to about 0.03 electron. In our tests an imbalance of under 0.2 electron followed the gradient poorly.", "At La and Y, a coarser mesh of k-points may change the gradient by up to a quarter, or by 0.04 × 10²¹ V/m² where it is small."]}, "run_times": {"this_property": ["r²SCAN single point with electric field gradients (6 atoms, 2,250 k-points): 11 s on 16 vCPUs (AMD EPYC).", "r²SCAN single point with electric field gradients (6 atoms, 1,152 k-points): 22 s on 4 vCPUs (AMD EPYC).", "r²SCAN single point (6 atoms, 486 k-points): 16 s on 4 vCPUs (AMD EPYC).", "Together these used 5.5 vCPU-minutes."]}}